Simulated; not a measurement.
{"formula": "InGa7O12", "space_group": "P-1", "property": "point defect", "of": {"defect": "In vacancy"}, "method": {"name": "HSE06 supercell at one k-point, with the atoms held where r²SCAN left them after a search in PBEsol, and corrected for its size", "program": "VASP 6.6.1, with our DFT code for the band gap and the permittivities, and pydefect 0.10.1 for the correction", "known_error": "This sort of defect wasn't checked systematically, but donors' levels deeper than 0.1 eV were 0.3 eV from measured ones on average, and anion vacancies' 0.5 eV."}, "notes": ["Charges from +3 to −3 were calculated, in a supercell of 120 atoms whose images lie 9.9 Å apart. There, at one mean-value k-point, away from Γ, VASP relaxed 72 defect structures with PBEsol, and then, with r²SCAN, the best at each charge that the defect held. A relaxation stops, often at its first step in the second functional, once it is predicted to gain under 4 meV more in the first or 8 meV in the second, and that gain is counted. One that runs out of steps may have up to 50 meV left. The size correction (after Kumagai and Oba) uses a static permittivity of 9.9 to 12.3 by axis.", "The remaining notes are on the crystal's structure and ground state.", "The gap in r²SCAN is typically 20 to 30% too narrow, by our tests."], "caution": "Some of these results are doubtful; see the notes after them.", "values": {"stable_charges": null, "transition_levels": null}, "structure": {"cell": {"a": 7.648, "b": 7.747, "c": 8.508, "alpha": 72.23, "beta": 75.52, "gamma": 67.08}, "sites": [["In", "2i", 0.0227, 0.2895, 0.2882], ["Ga", "2i", 0.0923, 0.0959, 0.7071], ["Ga", "2i", 0.1645, 0.6662, 0.0469], ["Ga", "2i", 0.2274, 0.4593, 0.4589], ["Ga", "2i", 0.2801, 0.0402, 0.0355], ["Ga", "2i", 0.3498, 0.8414, 0.4509], ["Ga", "2i", 0.4175, 0.4071, 0.7948], ["Ga", "2i", 0.4774, 0.2107, 0.2099], ["O", "2i", 0.0352, 0.3173, 0.536], ["O", "2i", 0.0561, 0.2724, 0.0384], ["O", "2i", 0.1259, 0.8711, 0.1334], ["O", "2i", 0.1369, 0.8988, 0.6093], ["O", "2i", 0.2163, 0.4606, 0.6877], ["O", "2i", 0.2259, 0.4456, 0.2201], ["O", "2i", 0.3023, 0.0197, 0.8104], ["O", "2i", 0.3021, 0.0537, 0.2687], ["O", "2i", 0.3708, 0.6182, 0.8786], ["O", "2i", 0.3724, 0.6361, 0.3702], ["O", "2i", 0.4452, 0.2248, 0.4411], ["O", "2i", 0.4649, 0.1912, 0.973]], "relaxed_in": "r²SCAN", "starting_structure": "an ordered model of a disordered alloy, made by putting other elements into a structure from the Materials Project or the Crystallography Open Database and relaxing it with the learned potential PET-OMat"}, "ground_state": {"method": "r²SCAN", "program": "our DFT code", "energy_above_hull_meV_per_atom": 7, "magnetic_order": "none"}, "notes_on_the_results": {"notes": ["The defect's levels aren't settled, since at a charge of +3 a run didn't finish or didn't settle. The study goes on without counting those runs of the defect, so none of the numbers below is settled. That leaves no calculated state at a charge of +3, though one there may be stable. It may lie far lower, so any formation energy below may be far too high, and any charge beyond those that were calculated is a guess.", "VASP then ran HSE06 on seven of the defect's structures and on the perfect cell, with the atoms held. Those are the states that were stable in r²SCAN or might become so, and the hybrid hasn't tested any other charge. The valence-band top is the perfect cell's highest level, moved by r²SCAN's step from its k-point to the true top, and the gap of 3.9 eV is HSE06's by our DFT code.", "Its levels in HSE06 aren't settled, since not every run finished soundly.", "Counting from the valence-band top, the study from r²SCAN's energies, in the same gap, has (+2/+1) at 0.01 eV; (+1/0) at 1.44 eV; (0/−2) unsettled at 1.56 eV; (−2/−3) at 2.61 eV. That study's energy at a charge of −2 isn't plain r²SCAN's, whose self-interaction tends to spread a carrier. The trapped hole's energy is taken from its orbital, as calculated in the same structure without that carrier.", "These further numbers aren't settled. By HSE06's own states, at +2, +1, 0, −1, −2 and −3, (+1/0) lies 1.48 eV above the valence-band top, (0/−2) lies 1.91 eV above the valence-band top and (−2/−3) lies 1.73 eV below the conduction-band bottom."]}, "run_times": {"this_property": ["Our DFT code, r²SCAN single point (40 atoms, 3×3×3 k-mesh): 18 s on 4 vCPUs (Intel Xeon 6975P-C).", "Our DFT code, HSE06 single point (40 atoms, 3×3×3 k-mesh): 2.3 min on 32 vCPUs (AMD EPYC).", "Our DFT code, r²SCAN single point with band energies (40 atoms, 48 k-points, bands at 4 k-points): 41 s on 4 vCPUs (Intel Xeon 6975P-C).", "Our DFT code, r²SCAN DFPT Γ-point phonons, permittivity and Born charges with their ground state (40 atoms, 48 k-points, further k-points of its own for the field's response): 7.9 min on 16 vCPUs (AMD EPYC).", "pydefect, finite-size charge corrections, 90 runs: 2 to 6 s each on 4 vCPUs, summing to 4.3 min.", "Its runs, timed or not, include those on the perfect crystal, and the semilocal search for the defect's structures."]}}